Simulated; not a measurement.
{"material": "amorphous Ge₄₇In₁₃Te₄₀", "nominal_atomic_percent": {"Ge": 47.0, "In": 13.0, "Te": 40.0}, "how_its_cells_were_made": "A learned potential (a NEP) cooled 6 melts of about 100 atoms (starting temperature 1200 K) at 0.7 K/ps, under 0.3 GPa, and another, PET-MAD, annealed them. VASP, in r²SCAN+rVV10 without spin, then relaxed each glass's atoms and volume at 0 K. The melts were cooled under a load, which was chosen to bring six trial glasses near their measured densities. So fast a quench leaves more disorder than a real glass has, and the composition may really crystallise or unmix.", "cell": "Number 4 of 6. One cell's values scatter about the glass's.", "atoms_in_the_cell": {"Ge": 48, "In": 14, "Te": 41}, "structure": {"method": "A learned potential's quench, last relaxed in r²SCAN+rVV10 by our DFT code.", "cubic_cell_side_angstrom": 14.51, "positions_angstrom": {"Ge": [[6.05, 4.14, 4.44], [9.89, 4.59, 12.49], [9.25, 14.22, 13.83], [2.29, 13.82, 10.76], [7.44, 9.8, 12.87], [9.49, 11.95, 0.2], [6.7, 9.87, 2.67], [14.12, 9.75, 3.88], [13.15, 4.78, 4.07], [2.41, 3.08, 3.87], [11.31, 2.99, 7.35], [0.45, 7.23, 6.71], [1.27, 11.96, 9.46], [5.54, 0.04, 14.04], [7.59, 0.93, 0.67], [2.43, 9.93, 0.87], [6.23, 7.21, 9.48], [11.65, 8.51, 5.84], [13.14, 2.17, 4.44], [7.25, 10.92, 0.53], [4.37, 10.37, 11.6], [5.2, 12.32, 0.44], [1.57, 3.71, 10.56], [5.77, 8.28, 11.8], [6.44, 11.65, 11.55], [4.34, 9.13, 2.34], [12.28, 11.86, 11.77], [9.78, 9.54, 9.6], [9.54, 9.03, 7.08], [2.29, 4.25, 12.91], [3.74, 8.25, 4.58], [2.02, 7.56, 0.23], [6.57, 11.52, 4.64], [8.56, 0.39, 11.58], [6.26, 14.08, 11.72], [0.75, 11.19, 2.22], [9.65, 14.43, 9.32], [7.67, 7.94, 5.77], [11.43, 0.84, 14.07], [3.32, 11.39, 13.64], [1.9, 13.38, 13.17], [5.46, 4.73, 9.97], [8.19, 2.88, 11.69], [7.92, 3.46, 0.95], [11.13, 11.95, 2.18], [3.31, 3.98, 8.81], [7.86, 13.04, 7.7], [0.1, 7.79, 10.78]], "In": [[13.64, 13.87, 13.06], [2.99, 2.42, 6.5], [9.8, 1.24, 3.78], [4.91, 12.91, 7.46], [9.38, 4.86, 8.02], [1.13, 13.43, 3.75], [11.33, 9.09, 3.09], [14.18, 6.37, 0.57], [6.12, 6.39, 13.61], [12.51, 5.07, 12.02], [5.32, 0.64, 3.53], [3.79, 5.65, 5.52], [13.68, 0.48, 7.96], [13.74, 12.03, 7.71]], "Te": [[12.86, 7.78, 12.89], [11.94, 6.24, 2.2], [10.46, 0.6, 6.37], [2.83, 6.56, 8.17], [13.97, 5.03, 9.62], [8.85, 6.8, 10.12], [9.14, 11.39, 5.87], [14.3, 3.77, 13.9], [3.4, 10.49, 9.07], [5.7, 3.72, 12.54], [8.93, 6.52, 14.04], [4.49, 2.98, 2.14], [1.24, 5.52, 3.67], [14.51, 2.97, 6.66], [6.89, 5.64, 6.73], [0.24, 10.69, 11.54], [13.23, 11.38, 0.53], [10.07, 10.29, 12.7], [8.02, 7.66, 3.13], [2.41, 6.94, 12.19], [11.94, 5.88, 6.18], [11.49, 1.84, 9.83], [2.3, 14.04, 6.41], [7.35, 10.8, 9.22], [11.24, 12.16, 9.3], [1.7, 9.55, 5.69], [4.11, 12.69, 2.89], [13.19, 12.08, 4.92], [8.74, 3.8, 3.52], [0.62, 1.52, 2.61], [4.52, 0.39, 9.85], [5.89, 1.86, 5.99], [13.2, 8.99, 8.04], [11.84, 0.19, 2.12], [4.26, 6.57, 1.39], [10.58, 3.27, 0.24], [5.54, 9.45, 6.17], [7.37, 2.94, 9.18], [3.1, 0.98, 14.14], [7.8, 13.95, 2.86], [0.5, 1.25, 10.61]]}}, "density": {"method": "The volume that VASP's r²SCAN+rVV10 gave after the learned potential's quench.", "known_error": "It was about 4% under the measured density in 32 chalcogenide glasses and films.", "g_per_cm3": 5.61}, "thermal_conductivity": {"method": "Calculated by the harmonic theory of Allen and Feldman, in r²SCAN+rVV10 without spin, by our plane-wave PAW DFT code. That relaxed the cell's atoms again at its volume, to 0.003 eV/Å, and found its force constants by perturbation theory, at 300 eV and Γ. They were interpolated to 4×4×4 wavevectors. The long-ranged forces of the Born charges are left out in this cell, where the filled and empty levels at that k-point, which may be a defect's, lie within 0.5 eV, and the levels there are smeared by 0.05 eV. A mode's diffusivity sums its couplings to the others by the heat flux, and we gave that sum's delta function a Gaussian's standard deviation of 0.35 meV, which is four spacings of the lower half of the modes. The modes have Bose–Einstein statistics, and the structure is frozen at every temperature. Anharmonicity, the long free paths of sound waves, any electrons' heat and a film's interfaces are left out.", "known_error": "It usually reads low, and it failed its check on changes. For about 35 chalcogenide glasses and films at room temperature, it gave a median of about 0.75 of the measured value, and 0.6 to 1.15 for eight in ten. Most bulk selenides read about 0.7, as did Ge₂Sb₂Te₅, the best-measured film, while one laboratory's films and two Te-rich glasses mostly read high. It followed the changes among bulk Ge–Ga–Se glasses, but among like tellurides it did worse than assuming none. Other temperatures are unchecked, and many such glasses soften or crystallise below 600 K.", "at_300_k_w_per_m_k": 0.173, "along_x_y_and_z_at_300_k_w_per_m_k": [0.193, 0.162, 0.165], "by_temperature_w_per_m_k": {"100 K": 0.159, "150 K": 0.168, "200 K": 0.171, "250 K": 0.173, "300 K": 0.173, "400 K": 0.174, "500 K": 0.175, "600 K": 0.175}}, "run_times": ["r²SCAN+rVV10 relaxation, perturbation theory and Allen–Feldman sums in our DFT code (103 atoms): 966 s on 16 vCPUs (AMD EPYC)."]}